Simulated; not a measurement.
{"formula": "Ta2CoB2", "space_group": "Immm", "property": "magnetic ground state among collinear orders", "method": {"name": "r²SCAN", "program": "dft", "known_error": "On metals of V to Ni other than oxides and halides in our tests, it told rightly whether a magnet has a net moment or is an antiferromagnet in 82 of 96, made strong magnets' net moments 14% too large on average, and gave moments to 13 of 22 that have no magnetic order. Its competing phases and elements may have used any of our builds. Put on one zero, their energies agreed within 0.13 meV per atom in nine of ten, but about one magnetic run in fifty ended in another state."}, "notes": ["The moments are spins alone, and a site's is that within a sphere whose radius is about 0.4 of its atom's shortest bond.", "The values with spin–orbit coupling rest on a further run, with no atom moved and the spins started along c. All the others leave it out.", "r²SCAN puts the magnetic metals Cr, Fe and Co too low in energy beside many of their compounds, so one that has been made can seem unstable, most of all where that element is among its competing phases.", "Plain r²SCAN's moments in the antiferromagnetic metals that we tested were about right where the measured ones are large, but 1 to 2 μB too high where those are about 2 μB or less. Plain r²SCAN also gives moments, small or large, to many metals that have no magnetic order."], "caution": "Some of these results are doubtful; see the notes after them.", "values": {"magnetic_order": "antiferromagnetic", "kind_of_order_is_decided_in_this_method": true, "net_moment_μB_per_formula_unit": 0.0, "site_moments_μB": {"Ta": [0.05, -0.05], "Co": [0.66, -0.66]}, "with_spin_orbit": {"sizes_of_spin_moments_μB": {"Co": 0.61}}, "without_it_on_the_same_k_points": {"sizes_of_spin_moments_μB": {"Co": 0.62}}, "list_of_orders": [{"order": "the ground state's order (spins opposed in all of the Co–Co pairs at 3.23 Å and all at 7.25 Å)", "energy_meV_per_magnetic_atom": -10.6}, {"order": "spins opposed in all of the Co–Co pairs at 3.23 Å and none at 7.25 Å", "energy_meV_per_magnetic_atom": -5.0}, {"order": "no moments", "energy_meV_per_magnetic_atom": 0}]}, "structure": {"cell": {"a": 3.241, "b": 4.662, "c": 7.241}, "sites": [["Ta", "4i", 0, 0, 0.2924], ["Co", "2b", 0, 0.5, 0.5], ["B", "4g", 0, 0.2975, 0]], "relaxed_in": "r²SCAN", "starting_structure": "a calculated one from the Alexandria database"}, "ground_state": {"method": "r²SCAN", "program": "dft", "energy_above_hull_meV_per_atom": 29}, "notes_on_the_results": {"notes": ["By their coarse meshes of k-points, the list's energies can be several meV off.", "Spins are opposed in all of the Co–Co pairs at 3.24 Å and in half at 4.60 Å. The spins form alternating (101) layers, 3.0 Å apart.", "This is the lowest state found from eight collinear starts. The list's distances and energies, per Co, are from rougher runs with fewer k-points, on the structure relaxed from parallel spins. With the two compared states relaxed and with the full k-points, this state lies 12.4 meV per Co below the state without moments."]}}